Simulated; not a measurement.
{"formula": "ZnZrN2", "space_group": "P3m1", "property": "point defect", "of": {"defect": "Li on Zn's site"}, "method": {"name": "DD-RSH-CAM supercell at one k-point, with the atoms held where r²SCAN left them after a search in PBEsol, and corrected for its size", "program": "VASP 6.6.1, with our DFT code for the band gap and the permittivities, and pydefect 0.10.1 for the correction", "known_error": "Four deep acceptors' levels were 0.4 to 1.2 eV deeper than measured."}, "notes": ["Charges from +1 to −1 were calculated, in a supercell of 72 atoms whose images lie 9.8 Å apart. There, at one mean-value k-point, away from Γ, VASP relaxed ten defect structures with PBEsol, and then, with r²SCAN, the best at each charge that the defect held. A relaxation stops, often at its first step in the second functional, once it is predicted to gain under 4 meV more in the first or 8 meV in the second, and that gain is counted. One that runs out of steps may have up to 50 meV left. The size correction (after Kumagai and Oba) uses a static permittivity of 14 to 48 by axis.", "Only the nearest neighbours are listed, so longer bonds may be left out.", "A shallow level's depth isn't the hybrid's own, since the model takes its mass and permittivity from the study in r²SCAN.", "The remaining notes are on the crystal's structure and ground state.", "The gap in r²SCAN is typically 20 to 30% too narrow, by our tests."], "caution": "Some of these results are doubtful; see the notes after them.", "structure": {"cell": {"a": 3.279, "c": 5.274}, "sites": [["Zn", "1a", 0, 0, 0], ["Zr", "1b", "1/3", "2/3", 0.4479], ["N", "1a", 0, 0, 0.6332], ["N", "1c", "2/3", "1/3", 0.1898]], "relaxed_in": "r²SCAN", "starting_structure": "a calculated one from the Materials Project"}, "values": {"host_band_gap_eV": 3.39, "stable_charges": [0, -1], "transition_levels": [{"charges": "0/-1", "above_valence_band_eV": 0.0, "below_conduction_band_eV": 3.39, "kind": "shallow acceptor"}]}, "ground_state": {"method": "r²SCAN", "program": "our DFT code", "energy_above_hull_meV_per_atom": 0, "magnetic_order": "none"}, "notes_on_the_results": {"notes": ["VASP then ran DD-RSH-CAM on two of the defect's structures and on the perfect cell, with the atoms held. Those are the states that were stable in r²SCAN or might become so, and the hybrid hasn't tested any other charge. The valence-band top is the perfect cell's highest level, moved by r²SCAN's step from its k-point to the true top, and the gap of 3.4 eV is DD-RSH-CAM's by our DFT code. DD-RSH-CAM's share of exact exchange falls from 100% at short range to 13% at long range, which is the inverse of the crystal's electronic permittivity, and is half way between at 0.3 Å. Where a band edge is made of d levels whose shell isn't full, DD-RSH-CAM's gap can be far too wide: by 1 to 3 eV in the monoxides from MnO to NiO (Liu et al., 2020, J. Phys.: Condens. Matter 32, 015502). In our tests it is 0.7 eV too wide in TiO₂, whose shell is empty, and in LiCoO₂, whose cobalt has no moment, it is 6.5 eV where HSE06 gives 4.2.", "As the Fermi level rises through the gap, the defect's charge goes from 0 to −1. (0/−1) is shallow: no deeper state of its hole was found, and a hydrogen-like model with a calculated band mass of 0.65 free-electron masses binds it by under 0.01 eV. No positive state was found to be stable in the gap.", "Counting from the valence-band top, the study from r²SCAN's energies, in HSE06's gap of 3.2 eV, has (0/−1) shallow, under 0.01 eV from the valence-band top by a hydrogen-like model.", "At a charge of −1, it has 4 N at 1.96 to 2.21 Å, where Zn had 4 N at 1.93 to 2.14 Å.", "In DD-RSH-CAM some of the charge is in a band at a charge of 0, so that state is left out.", "These further numbers aren't settled. A state at a charge of 0 isn't counted, since some of the charge is in a band. If it is counted, then by DD-RSH-CAM's own states, at 0 and −1, (0/−1) lies 0.07 eV above the valence-band top. The energy of so spread a hole depends on the cell. At its one k-point, the perfect crystal's highest filled level lies 0.28 eV below the valence-band top, and the hole gains up to 0.24 eV by exchange with itself."]}, "run_times": {"this_property": ["Our DFT code, r²SCAN DFPT permittivity and Born charges with their ground state (4 atoms, 240 k-points, further k-points of its own for the field's response): 8 s on 4 vCPUs (AMD EPYC 9R45).", "Our DFT code, RPA@r²SCAN dielectric matrix at one q-point with its ground state (4 atoms, 9 k-points, 441 empty bands, 150 eV screening cutoff): 3 s on 4 vCPUs (Intel Xeon).", "Our DFT code, DD-RSH-CAM single point (4 atoms, 240 k-points): 14 s on 16 vCPUs (Intel Xeon).", "Our DFT code, DD-RSH-CAM's screened stand-in single point with band energies (4 atoms, 240 k-points, bands at 2 k-points): 20 s on 16 vCPUs (AMD EPYC).", "Our DFT code, r²SCAN single point (4 atoms, 240 k-points): 5 s on 4 vCPUs (AMD EPYC).", "Our DFT code, HSE06 single point with band energies, 2 runs (4 atoms, 240 k-points): 15 s (bands at 1 k-point) and 16 s (bands at 2 k-points) on 16 vCPUs (AMD EPYC).", "Our DFT code, r²SCAN single point with band energies (4 atoms, 450 k-points, bands at 4 k-points): 5 s on 4 vCPUs (AMD EPYC).", "Our DFT code, r²SCAN DFPT Γ-point phonons, permittivity and Born charges with their ground state (4 atoms, 240 k-points, further k-points of its own for the field's response): 20 s on 4 vCPUs (AMD EPYC).", "pydefect, finite-size charge corrections, 11 runs: 2 to 4 s each on 4 vCPUs (AMD EPYC), summing to 32 s.", "Its runs, timed or not, include those on the perfect crystal, and the semilocal search for the defect's structures."]}}